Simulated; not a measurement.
{"formula": "SrPdSn6", "space_group": "Amm2", "property": "Bader charges", "method": {"name": "r²SCAN, with Bader's analysis of the density", "program": "our DFT code", "known_error": "In our tests on over 100 crystals, our DFT code's and VASP's mean charges of an element differed by 0.01 e in the median, and by about 0.3 e at most, in perchlorates, where our DFT code's match a calculation with all the electrons."}, "notes": ["Sites are numbered by element in the order of the structure's list, and are given only where an element's atoms differ by 0.05 e or more.", "A Bader charge is not an oxidation state: in a salt it's usually smaller, and in an alloy it also counts how the atoms share the space.", "Our own script averages the atoms' charges, and gives any maximum of the density on a bond between two like atoms of a non-metal or metalloid to those atoms.", "Electrons between the atoms, as in an electride, count as an atom's unless the density has a maximum there.", "The values leave out spin–orbit coupling.", "The remaining notes are on the crystal's structure and ground state.", "r²SCAN puts grey tin, the reference for Sn, about 0.1 eV per atom too far below white tin, the metal (against the real difference in Mehl et al., arXiv:2010.07168). So a metal's formation energy can be about 0.1 eV too high for each Sn atom, as our fit to measured intermetallics also finds, with a wide scatter. That changes its energy above the hull only where elemental Sn is a competing phase."], "values": {"mean_charges_e": {"Sr": 1.35, "Pd": -0.74, "Sn": -0.1}, "charges_of_unlike_sites_e": {"Sn1": -0.09, "Sn2": -0.3, "Sn3": -0.12, "Sn4": 0.01}, "mean_basin_volumes_Å3": {"Sr": 20.5, "Pd": 21.6, "Sn": 28.8}}, "structure": {"cell": {"a": 4.316, "b": 8.711, "c": 11.441}, "sites": [["Sr", "2a", 0, 0, 0], ["Pd", "2a", 0, 0, 0.401], ["Sn", "2b", 0.5, 0, 0.2395], ["Sn", "2b", 0.5, 0, 0.757], ["Sn", "4d", 0, 0.2465, 0.7465], ["Sn", "4e", 0.5, 0.172, 0.5038]], "relaxed_in": "r²SCAN", "starting_structure": "a calculated one from the Alexandria database"}, "ground_state": {"method": "r²SCAN", "program": "our DFT code", "energy_above_hull_meV_per_atom": 143, "magnetic_order": "none"}, "run_times": {"this_property": ["Our DFT code, r²SCAN single point with Bader charges (8 atoms, 384 k-points): 87 s on 4 vCPUs (Intel Xeon)."]}}